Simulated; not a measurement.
{"formula": "KSr(CO3)F", "space_group": "P-6m2", "property": "Raman spectrum", "method": {"name": "harmonic modes at Γ, from force constants, Born charges and Raman tensors by perturbation theory in r²SCAN, with Placzek's formula for a powder's areas at 532 nm and 300 K, off resonance", "program": "The DFT code, with our own scripts for the modes, their symmetries and their areas", "known_error": "In our tests on 40 insulators, half of 110 measured Raman lines were met within 1.4%, and nine in ten within 7%; the line of largest area was the one that is measured strongest in 8 of 10 crystals (whose spectra we took from memory), and no efficiency was set against a measured one."}, "notes": ["Strongest means of largest area. Widths aren't calculated, and a narrow line may stand taller.", "Only a few kinds of bond are examined in naming a mode's motion, so it may also stretch others.", "Wavevectors q are in the reciprocal axes of the conventional cell.", "The remaining notes are on the crystal's structure and ground state.", "The gap in r²SCAN is typically 20 to 30% too narrow, by our tests."], "caution": "Some of these results are doubtful; see the notes after them.", "structure": {"cell": {"a": 5.247, "c": 4.71}, "sites": [["K", "1a", 0, 0, 0], ["Sr", "1d", "1/3", "2/3", 0.5], ["C", "1f", "2/3", "1/3", 0.5], ["O", "3k", 0.8086, 0.1914, 0.5], ["F", "1c", "1/3", "2/3", 0]], "relaxed_in": "r²SCAN", "starting_structure": "a measured one from the Crystallography Open Database"}, "values": {"lines_allowed_by_symmetry": 7, "strongest_line_cm-1": 104, "strongest_line_percent_of_area": 76, "strongest_line_efficiency_1e-9_per_cm_per_sr": 110, "total_efficiency_1e-9_per_cm_per_sr": 140, "lines": [{"frequency_cm-1": 66, "symmetry": "E′", "area_percent_of_strongest": 4, "kinetic_energy_and_motion": "F 70%, K 30%"}, {"frequency_cm-1": 104, "symmetry": "E″", "area_percent_of_strongest": 100, "kinetic_energy_and_motion": "O 100%; turns CO₃ groups"}, {"frequency_cm-1": 116, "symmetry": "E′", "area_percent_of_strongest": "<1", "kinetic_energy_and_motion": "K 51%, F 21%, Sr 19%"}, {"frequency_cm-1": 202, "symmetry": "E′", "area_percent_of_strongest": 4, "kinetic_energy_and_motion": "O 50%, Sr 38%; shifts CO₃ groups"}, {"frequency_cm-1": 706, "symmetry": "E′", "area_percent_of_strongest": 5, "kinetic_energy_and_motion": "O 93%; bends CO₃ groups"}, {"frequency_cm-1": 1070, "symmetry": "A1′", "area_percent_of_strongest": 19, "kinetic_energy_and_motion": "O 100%; stretches C–O symmetrically"}, {"frequency_cm-1": 1441, "symmetry": "E′", "area_percent_of_strongest": "<1", "kinetic_energy_and_motion": "C 74%, O 26%; stretches C–O antisymmetrically"}], "optical_modes_by_where_symmetry_allows_them": {"Raman": "A1′ + E″", "infrared": "4A2″", "Raman and infrared": "5E′", "neither Raman nor infrared": "A2′"}, "mean_electronic_permittivity": 2.25}, "ground_state": {"method": "r²SCAN", "program": "dft", "energy_above_hull_meV_per_atom": 8, "magnetic_order": "none"}, "notes_on_the_results": {"notes": ["Polar modes are given at their transverse frequencies, with only the Raman area that is scattered within about 15 cm⁻¹ of those. Their longitudinal and oblique waves scatter at other frequencies, up to 1519 cm⁻¹, and are left out of the lines, the total and the shares.", "Its harmonic spectrum, by frozen waves, has a mode of 43i cm⁻¹ at q = (1/4, 1/4, 1/2), so the crystal may distort at 0 K, and all of this is for the undistorted structure."]}, "run_times": {"this_property": ["r²SCAN DFPT Γ-point phonons, permittivity and Born charges with their ground state (7 atoms, 5×5×5 k-mesh, further k-points of its own for the field's response): 36 s on 4 vCPUs (Intel Xeon).", "r²SCAN DFPT Raman tensors and χ⁽²⁾ with their ground state (7 atoms, 36 k-points, 5×5×5 k-mesh for the density and further k-points of its own for the field's response): 33 s on 16 vCPUs (Intel Xeon).", "Together these used 11 vCPU-minutes."]}}